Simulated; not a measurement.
{"formula": "CaMgCd4", "space_group": "C2/m", "property": "orbital make-up of the electronic states", "method": {"name": "r²SCAN, with Löwdin's projections of the states", "program": "our DFT code", "known_error": "In our tests on 61 crystals, our DFT code and VASP agreed within 0.05 eV on a centre and 1 point on a share nine times in ten, but another choice of orbitals often changes a share by 10 to 60% of itself, and typically moves a centre by 0.1 eV, or by 0.3 for an early metal's d and 0.7 for a metal's p."}, "notes": ["Our DFT code projects the states on free atoms' orbitals, made orthogonal by Löwdin's method, and our own script averages over energy, so counts and shares are approximate.", "A shell's centre is the mean energy of the middle 80% of its filled states, over all its element's atoms, and its marks are the means around their 10% and 90% points. Its count includes its share of the bonds, so a formally empty shell has one too.", "In our tests against measurement (in arXiv:1505.05245 and arXiv:2007.11150), r²SCAN put the d states of Zn and Cd 1.6 to 3.2 eV too high.", "Energies are from the Fermi level, and states are counted down to −17 eV. A shell may have gaps between its marks, so its centre is a mean and needn't be a level. Weight in a distant band can pull a mark far out, and the centre too.", "Densities of states are of both spins, and are converged to about 5%, except beside narrow peaks and in dips. Those at the Fermi level are averaged over about 0.1 eV, so beside a steep edge they take in its tail.", "The empty d shell of Ca is projected on for the shares, and not for the counts.", "The d shell of Ca is wide enough to take in part of the neighbours' states, so its weight at the Fermi level can be too high."], "caution": "Some of these results are doubtful; see the notes after them.", "structure": {"cell": {"a": 8.472, "b": 4.889, "c": 6.876, "beta": 90.18}, "sites": [["Ca", "2a", 0, 0, 0], ["Mg", "2c", 0, 0, 0.5], ["Cd", "4i", 0.3331, 0, 0.7326], ["Cd", "4i", 0.3338, 0, 0.2674]], "relaxed_in": "r²SCAN", "starting_structure": "a calculated one from the Alexandria database"}, "values": {"filled_shells": {"Cd 4d": {"electrons_per_atom": 10.0, "centre_eV": -9.28, "lower_mark_eV": -9.8, "upper_mark_eV": -8.7}}, "states_at_the_fermi_level_per_eV_per_atom": 0.4, "mean_states_per_eV_per_atom_in_ranges_from_the_fermi_level": {"−1.5 to 0 eV": 0.38, "−0.3 to 0 eV": 0.39, "0 to 0.3 eV": 0.4, "0 to 1.5 eV": 0.43}, "shares_at_the_fermi_level_percent": {"Ca 3d": 29, "Cd 4d": 1, "the rest": 70}, "states_at_the_fermi_level_per_eV_per_atom_of_its_element": {"Ca 3d": 0.7, "Cd 4d": 0.006}}, "ground_state": {"method": "r²SCAN", "program": "our DFT code", "energy_above_hull_meV_per_atom": 23, "magnetic_order": "none"}, "notes_on_the_results": {"notes": ["Within 1.5 eV of the Fermi level the density of states, per eV and atom and averaged over about 0.1 eV, is highest (0.49) at +1.25 eV. Within 1.5 eV of the Fermi level it is lowest (0.33) at the lower end of that range.", "The rest of the states lies in shells that aren't named, such as most elements' outer s, or in no orbital, as between the atoms. At the Fermi level it is so large that the named shells are a poor description. Most metals' empty p shells aren't projected on, so their neighbours' counts and shares take in part of that weight.", "The remaining notes are on the crystal's structure and ground state.", "The crystal's structure is within 0.1 Å of space group P6/mmm."]}, "run_times": {"this_property": ["Our DFT code, r²SCAN single point with density of states, 2 runs (6 atoms, 405 k-points, 2,560-point k-mesh for the density of states): 55 s to 1.9 min each on 16 vCPUs (Intel Xeon).", "Of these, the runs added for the analysis of the shells (methods run: r²SCAN) used 31 vCPU-minutes.", "Of these, the runs added for the analysis of the Fermi level (methods run: r²SCAN) used 15 vCPU-minutes.", "A calculation may also rest on runs that weren't added for it."]}}